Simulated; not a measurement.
{"formula": "C12H6N2S4", "space_group": "P2_1/c", "property": "Bader charges", "method": {"name": "r²SCAN+rVV10, with Bader's analysis of the density", "program": "our DFT code", "known_error": "In our tests on over 100 crystals, our DFT code's and VASP's mean charges of an element differed by 0.01 e in the median, and by about 0.3 e at most, in perchlorates, where our DFT code's match a calculation with all the electrons."}, "notes": ["Sites are numbered by element in the order of the structure's list, and are given only where an element's atoms differ by 0.05 e or more.", "A Bader charge is not an oxidation state: in a salt it's usually smaller, and in an alloy it also counts how the atoms share the space.", "Our own script averages the atoms' charges, and gives any maximum of the density on a bond between two like atoms of a non-metal or metalloid to those atoms."], "caution": "The crystal's structure or ground state is in some doubt; see the notes after the results.", "values": {"mean_charges_e": {"C": 0.07, "H": 0.09, "N": -1.26, "S": 0.28}, "charges_of_unlike_sites_e": {"C1": 0.01, "C2": -0.01, "C3": -0.27, "C4": -0.2, "C5": 0.51, "C6": 0.38, "H1": 0.07, "H2": 0.08, "H3": 0.12}, "mean_basin_volumes_Å3": {"C": 10.5, "H": 6.2, "N": 16.6, "S": 25.1}}, "structure": {"cell": {"a": 5.974, "b": 8.31, "c": 13.195, "beta": 114.46}, "sites": [["C", "4e", 0.0654, 0.1335, 0.3272], ["C", "4e", 0.0935, 0.5142, 0.8838], ["C", "4e", 0.2334, 0.1528, 0.2823], ["C", "4e", 0.285, 0.6056, 0.8823], ["C", "4e", 0.367, 0.7393, 0.43], ["C", "4e", 0.4225, 0.0174, 0.026], ["H", "4e", 0.0243, 0.0544, 0.5772], ["H", "4e", 0.0738, 0.722, 0.1808], ["H", "4e", 0.2538, 0.2519, 0.234], ["N", "4e", 0.4522, 0.159, 0.0796], ["S", "4e", 0.2232, 0.6414, 0.5057], ["S", "4e", 0.4267, 0.5087, 0.8086]], "relaxed_in": "r²SCAN+rVV10", "starting_structure": "a measured one from the Crystallography Open Database"}, "ground_state": {"method": "r²SCAN+rVV10", "program": "our DFT code", "energy_above_hull_meV_per_atom": 269, "magnetic_order": "none"}, "notes_on_the_results": {"notes": ["The remaining notes are on the crystal's structure and ground state.", "In our tests on crystals of molecules, so narrow a gap in r²SCAN+rVV10 was typically 25 to 40% narrower than HSE06's, which may itself be too narrow."]}, "run_times": {"this_property": ["Our DFT code, r²SCAN+rVV10 single point with Bader charges (48 atoms, 72 k-points): 26 s on 16 vCPUs (AMD EPYC)."]}}